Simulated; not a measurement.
{"formula": "Au14SnSb", "space_group": "Amm2", "property": "Mössbauer parameters", "of": {"nucleus": "197Au"}, "method": {"name": "r²SCAN", "program": "dft", "known_error": "Those of linear gold(I) were 11 to 38% too small, and those of square-planar gold(III) up to 1.9 mm/s off, most of all where the measured one is near zero."}, "notes": ["Spin–orbit coupling is left out, which can move the gradients at and beside Au, Sn and Sb. In our tests it moved some heavy elements' by next to nothing, and Bi's in Bi₂Se₃ by over half.", "Where the asymmetry is near 1, the signs and Vzz's axis say little.", "The line was fitted to shifts from −1.47 to +2.45 mm/s, so one outside that range may be further off."], "caution": "Some of these results are doubtful; see the notes after them.", "values": {"sites": {"Au1": {"isomer_shift_mm_per_s": null, "quadrupole_splitting_mm_per_s": 0.15, "Vzz_1e21_V_per_m2": 1.28, "asymmetry": 0.72, "Vzz_axis": "along a"}, "Au2": {"isomer_shift_mm_per_s": null, "quadrupole_splitting_mm_per_s": -0.16, "Vzz_1e21_V_per_m2": -1.33, "asymmetry": 0.95, "Vzz_axis": "along c"}, "Au3": {"isomer_shift_mm_per_s": null, "quadrupole_splitting_mm_per_s": -0.33, "Vzz_1e21_V_per_m2": -3.08, "asymmetry": 0.38, "Vzz_axis": "at 74° to its shortest bond (to Sb)"}, "Au4": {"isomer_shift_mm_per_s": null, "quadrupole_splitting_mm_per_s": -0.54, "Vzz_1e21_V_per_m2": -4.67, "asymmetry": 0.74, "Vzz_axis": "at 72° to its shortest bond (to Sn)"}, "Au5": {"isomer_shift_mm_per_s": null, "quadrupole_splitting_mm_per_s": 0.29, "Vzz_1e21_V_per_m2": 2.63, "asymmetry": 0.47, "Vzz_axis": "along a"}, "Au6": {"isomer_shift_mm_per_s": null, "quadrupole_splitting_mm_per_s": 0.38, "Vzz_1e21_V_per_m2": 3.23, "asymmetry": 0.82, "Vzz_axis": "at 40° to its shortest bond (to Sn)"}, "Au7": {"isomer_shift_mm_per_s": null, "quadrupole_splitting_mm_per_s": 0.2, "Vzz_1e21_V_per_m2": 1.67, "asymmetry": 0.93, "Vzz_axis": "at 75° to its shortest bond (to Au)"}}}, "structure": {"cell": {"a": 10.042, "b": 7.103, "c": 8.671}, "sites": [["Au", "2a", 0, 0, 0], ["Au", "2a", 0, 0, 0.499], ["Au", "4c", 0.2264, 0, 0.2564], ["Au", "4c", 0.229, 0, 0.7529], ["Au", "4d", 0, 0.2489, 0.7496], ["Au", "4e", 0.5, 0.298, 0.4932], ["Au", "8f", 0.2251, 0.2527, 0.5048], ["Sn", "2b", 0.5, 0, 0.7014], ["Sb", "2b", 0.5, 0, 0.281]], "relaxed_in": "r²SCAN", "starting_structure": "a calculated one from the Alexandria database"}, "ground_state": {"method": "r²SCAN", "program": "dft", "energy_above_hull_meV_per_atom": 52, "magnetic_order": "none"}, "notes_on_the_results": {"notes": ["The parameters are for atoms at rest. Velocities are for the γ ray of 77.3 keV. The splitting has the sign of eQVzz, for the ground level's tabulated quadrupole moment Q of +547 mb (Stone, IAEA, INDC(NDS)-0833, 2021). A site's number counts its element's sites in the structure's order.", "At Au1 the isomer shift comes out as −0.69 mm/s.", "At Au1, a coarser mesh of k-points changes the quadrupole splitting by 0.03 mm/s.", "At Au2 the isomer shift comes out as −0.76 mm/s.", "At Au2, a coarser mesh of k-points changes the quadrupole splitting by 0.03 mm/s.", "At Au3 the isomer shift comes out as +0.83 mm/s.", "At Au3, a coarser mesh of k-points changes the quadrupole splitting by 0.04 mm/s.", "At Au4 the isomer shift comes out as +0.89 mm/s.", "At Au4, a coarser mesh of k-points changes the quadrupole splitting by 0.03 mm/s.", "At Au5 the isomer shift comes out as −0.66 mm/s.", "At Au5, a coarser mesh of k-points changes the quadrupole splitting by 0.02 mm/s.", "At Au6 the isomer shift comes out as +2.90 mm/s.", "At Au6, a coarser mesh of k-points changes the quadrupole splitting by 0.03 mm/s.", "At Au7 the isomer shift comes out as −0.01 mm/s.", "At Au7, a coarser mesh of k-points changes the quadrupole splitting by 0.02 mm/s.", "By Löwdin's projections in the DFT code, Au3's d orbitals hold 9.74 electrons, and dxy + dx²−y² − (dxz + dyz)/2 − dz² is 0.00, with z along the axis of Vzz; Au4's d orbitals hold 9.74 electrons, and dxy + dx²−y² − (dxz + dyz)/2 − dz² is 0.00, with z along the axis of Vzz; Au6's d orbitals hold 9.66 electrons, and dxy + dx²−y² − (dxz + dyz)/2 − dz² is +0.04, with z along the axis of Vzz. These counts move charge from anions to cations, so they compare only between sites with like neighbours, and to about 0.03 electron. A positive imbalance makes Vzz more positive, but uneven p orbitals, which aren't counted, often outweigh it.", "The isomer shift is against a source in Pt, from the density at the nucleus by a straight line that is fitted to the measured shifts of 12 sites. It misses those by nearly a fifth of their range, so the shift isn't given as a value.", "The remaining notes are on the crystal's structure and ground state.", "The crystal's relaxation moved far from the starting structure."]}, "run_times": {"this_property": ["r²SCAN single point with electric field gradients (16 atoms, 648 k-points): 2.4 min on 4 vCPUs (Intel Xeon).", "r²SCAN single point with electric field gradients on a coarser k-mesh as a check (16 atoms, 294 k-points): 2.9 min on 4 vCPUs (Intel Xeon).", "r²SCAN single point (16 atoms, 800 k-points): 2.2 min on 16 vCPUs (Intel Xeon).", "Together these used 56 vCPU-minutes."]}}